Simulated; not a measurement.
{"formula": "ScTi2Pt2In3", "space_group": "Amm2", "property": "orbital make-up of the electronic states", "method": {"name": "r²SCAN, with Löwdin's projections of the states", "program": "our DFT code", "known_error": "In our tests on 61 crystals, our DFT code and VASP agreed within 0.05 eV on a centre and 1 point on a share nine times in ten, but another choice of orbitals often changes a share by 10 to 60% of itself, and typically moves a centre by 0.1 eV, or by 0.3 for an early metal's d and 0.7 for a metal's p."}, "notes": ["Our DFT code projects the states on free atoms' orbitals, made orthogonal by Löwdin's method, and our own script averages over energy, so counts and shares are approximate.", "A shell's centre is the mean energy of the middle 80% of its filled states, over all its element's atoms, and its marks are the means around their 10% and 90% points. Its count includes its share of the bonds, so a formally empty shell has one too.", "Energies are from the Fermi level, and states are counted down to −12 eV, or −17 for Sc 3d, Ti 3d, In 5s and In 5p. A shell may have gaps between its marks, so its centre is a mean and needn't be a level. Weight in a distant band can pull a mark far out, and the centre too.", "Densities of states are of both spins, and are converged to about 5%, except beside narrow peaks and in dips. Those at the Fermi level are averaged over about 0.1 eV, so beside a steep edge they take in its tail.", "The rest of the states lies in shells that aren't named, such as most elements' outer s, or in no orbital, as between the atoms. Most metals' empty p shells aren't projected on, so their neighbours' counts and shares take in part of that weight.", "The d shell of Sc is wide enough to take in part of the neighbours' states, so its weight in the filled states and at the Fermi level can be too high.", "These states are calculated without spin–orbit coupling, which would split In 5p and Pt 5d."], "structure": {"cell": {"a": 3.211, "b": 12.78, "c": 7.333}, "sites": [["Sc", "2a", 0, 0, 0], ["Ti", "4d", 0, 0.2079, 0.3697], ["Pt", "4e", 0.5, 0.1709, 0.0827], ["In", "2b", 0.5, 0, 0.3506], ["In", "4e", 0.5, 0.1187, 0.6985]], "relaxed_in": "r²SCAN", "starting_structure": "a calculated one from the Open Quantum Materials Database"}, "values": {"filled_shells": {"Sc 3d": {"electrons_per_atom": 1.9, "centre_eV": -2.57, "lower_mark_eV": -5.6, "upper_mark_eV": -0.4}, "Ti 3d": {"electrons_per_atom": 2.8, "centre_eV": -2.16, "lower_mark_eV": -5.2, "upper_mark_eV": -0.3}, "Pt 5d": {"electrons_per_atom": 8.9, "centre_eV": -4.17, "lower_mark_eV": -5.3, "upper_mark_eV": -2.6}, "In 5s": {"electrons_per_atom": 1.1, "centre_eV": -6.24, "lower_mark_eV": -8.9, "upper_mark_eV": -2.3}, "In 5p": {"electrons_per_atom": 2.4, "centre_eV": -3.29, "lower_mark_eV": -7.2, "upper_mark_eV": -0.8}}, "states_at_the_fermi_level_per_eV_per_atom": 0.47, "mean_states_per_eV_per_atom_in_ranges_from_the_fermi_level": {"−1.5 to 0 eV": 0.55, "−0.3 to 0 eV": 0.42, "0 to 0.3 eV": 0.7, "0 to 1.5 eV": 1.11}, "shares_at_the_fermi_level_percent": {"Ti 3d": 56, "Pt 5d": 13, "In 5p": 12, "Sc 3d": 9, "In 5s": 3, "the rest": 8}, "states_at_the_fermi_level_per_eV_per_atom_of_its_element": {"Sc 3d": 0.36, "Ti 3d": 1.05, "Pt 5d": 0.24, "In 5s": 0.036, "In 5p": 0.15}}, "ground_state": {"method": "r²SCAN", "program": "our DFT code", "energy_above_hull_meV_per_atom": 14, "magnetic_order": "none"}, "notes_on_the_results": {"notes": ["Within 1.5 eV of the Fermi level the density of states, per eV and atom and averaged over about 0.1 eV, is highest (1.80) at +1.15 eV. Within 1.5 eV of the Fermi level it is lowest (0.41) at −0.10 eV."]}, "run_times": {"this_property": ["Our DFT code, r²SCAN single point with density of states (8 atoms, 396 k-points, 2,420-point k-mesh for the density of states): 47 s on 16 vCPUs (AMD EPYC)."]}}